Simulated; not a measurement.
{"formula": "CsV2SbO8", "space_group": "P2_1/c", "property": "elastic stiffness", "method": {"name": "r²SCAN, from the stresses under strains of about 1% with the atoms relaxed, at 0 K", "program": "dft", "known_error": "In our tests of r²SCAN on semiconductors and insulators without moments, the bulk modulus was typically 6% from the measured one (167 crystals), and the shear modulus 4%, mostly too high (57)."}, "notes": ["The constants are the independent ones, in Voigt's notation, with x along a and y in the plane of a and b.", "The first three moduli are a polycrystal's, as Hill's means of Reuss's and Voigt's bounds, and they give the sound speeds and the Debye temperature. The hydrostatic bulk modulus is a single crystal's, in the limit of zero pressure. The minimum conductivity is Cahill's estimate of what vibrations alone would carry in the same solid fully disordered, at high temperature, and isn't the crystal's.", "An elastically stable crystal can still have unstable vibrations.", "The values leave out spin–orbit coupling.", "The remaining notes are on the crystal's structure and ground state.", "A real form can lie above another if it is made at high pressure or temperature. DFT can also misrank two forms, as r²SCAN puts rutile above anatase, and hcp Co above bcc.", "In a chromate or an alkali metal's vanadate, the gap in r²SCAN can be too wide, as four were by 15 to 23% in our tests."], "caution": "Some of these results are doubtful; see the notes after them.", "values": {"bulk_modulus_GPa": 26.5, "shear_modulus_GPa": 16.5, "young_modulus_GPa": 40.9, "poisson_ratio": 0.24, "elastically_stable": true, "elastic_constants_GPa": {"C11": 105, "C12": 22.9, "C13": 23.0, "C22": 32.4, "C23": 7.7, "C33": 39.8, "C44": 7.2, "C55": 28.9, "C66": 17.9, "C15": 6.0, "C25": -0.6, "C35": 6.7, "C46": -1.2}, "density_g_per_cm3": 4.08, "hydrostatic_bulk_modulus_GPa": 21.4, "bulk_modulus_bounds_GPa": [21.4, 31.6], "shear_modulus_bounds_GPa": [13.9, 19.0], "universal_anisotropy_index": 2.3, "bulk_over_shear_modulus": 1.61, "young_moduli_along_x_y_z_GPa": [80.4, 27.0, 33.4], "linear_compressibilities_along_x_y_z_per_TPa": [-0.56, 26.2, 21.1], "longitudinal_sound_speed_km_per_s": 3.45, "transverse_sound_speed_km_per_s": 2.01, "mean_sound_speed_km_per_s": 2.23, "debye_temperature_K": 261, "minimum_lattice_thermal_conductivity_W_per_m_K": 0.64}, "structure": {"cell": {"a": 5.616, "b": 16.49, "c": 10.183, "beta": 123.15}, "sites": [["Cs", "4e", 0.2302, 0.22, 0.4922], ["V", "4e", 0.2999, 0.6089, 0.5441], ["V", "4e", 0.4073, 0.5783, 0.1364], ["Sb", "4e", 0.0164, 0.0465, 0.7578], ["O", "4e", 0.1524, 0.6809, 0.419], ["O", "4e", 0.1848, 0.6144, 0.6742], ["O", "4e", 0.1791, 0.6085, 0.939], ["O", "4e", 0.2118, 0.5144, 0.4568], ["O", "4e", 0.2329, 0.5108, 0.1848], ["O", "4e", 0.2791, 0.0377, 0.3359], ["O", "4e", 0.3284, 0.1263, 0.8531], ["O", "4e", 0.4763, 0.6608, 0.2344]], "relaxed_in": "r²SCAN", "starting_structure": "a calculated one from the Materials Project"}, "ground_state": {"method": "r²SCAN", "program": "dft", "energy_above_hull_meV_per_atom": 8, "magnetic_order": "none"}, "notes_on_the_results": {"notes": ["The crystal is so anisotropic that its polycrystal's moduli are only a rough guide.", "The remaining notes are on the crystal's structure and ground state.", "The crystal lies 8 meV per atom above another structure of this formula, one built by analogy with a form of KV₂SbO₈, in space group C2/m."]}, "run_times": {"this_property": ["r²SCAN relaxation in a fixed cell for the elastic constants, 9 runs (48 atoms, 24 k-points): from 38 s (4 steps) to 97 s (6 steps) on 16 vCPUs (Intel Xeon), summing to 11 min."]}}